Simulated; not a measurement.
{"formula": "CaV2Ga4", "space_group": "I4/mmm", "property": "Bader charges", "method": {"name": "r²SCAN, with Bader's analysis of the density", "program": "our DFT code", "known_error": "In our tests on over 100 crystals, our DFT code's and VASP's mean charges of an element differed by 0.01 e in the median, and by about 0.3 e at most, in perchlorates, where our DFT code's match a calculation with all the electrons."}, "notes": ["A Bader charge is not an oxidation state: in a salt it's usually smaller, and in an alloy it also counts how the atoms share the space.", "Our own script averages the atoms' charges, and gives any maximum of the density on a bond between two like atoms of a non-metal or metalloid to those atoms.", "Electrons between the atoms, as in an electride, count as an atom's unless the density has a maximum there.", "The remaining notes are on the crystal's structure and ground state.", "r²SCAN can give a metal moments that are too large, or that the real one lacks, and can choose the wrong order."], "values": {"mean_charges_e": {"Ca": 1.31, "V": 0.66, "Ga": -0.66}, "mean_basin_volumes_Å3": {"Ca": 12.8, "V": 13.1, "Ga": 19.7}}, "structure": {"cell": {"a": 6.657, "c": 5.314}, "sites": [["Ca", "2a", 0, 0, 0], ["V", "4d", 0, 0.5, 0.25], ["Ga", "8h", 0.303, 0.303, 0]], "relaxed_in": "r²SCAN", "starting_structure": "a calculated one, made by putting other elements into a structure from the Materials Project or the Crystallography Open Database and relaxing it with the learned potential PET-OMat"}, "ground_state": {"method": "r²SCAN", "program": "our DFT code", "energy_above_hull_meV_per_atom": 0, "magnetic_order": "antiferromagnetic"}, "run_times": {"this_property": ["Our DFT code, r²SCAN single point with Bader charges (14 atoms, 384 k-points, spin-polarised): 23 s on 16 vCPUs (AMD EPYC)."]}}